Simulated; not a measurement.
{"formula": "Y2Cu5Ga3", "space_group": "Ibam", "property": "relaxed structure and formation energy", "method": {"name": "r²SCAN", "program": "dft", "known_error": "On alloys and other crystals with few anions or none in our tests, it missed measured formation enthalpies by 0.05 eV per atom and volumes by 1.5% on average. Its competing phases and elements may have used any of our builds. Put on one zero, their energies agreed within 0.13 meV per atom in nine of ten, but about one magnetic run in fifty ended in another state."}, "notes": ["The hull is built from a list of measured and predicted phases of these elements, in the same method. Most of those were relaxed by a learned potential and then loosely by DFT, which in a few left the potential's cell as it was.", "In our tests the cohesive energies of 22 transition metals missed by 0.4 eV per atom on average, and a compound carries its elements' errors in proportion.", "The states at the Fermi level are averaged over about 0.1 eV.", "A label such as Cu1 counts that element's sites, in the structure's order.", "The formation energy is relative to hcp Y (ferromagnetic in r²SCAN, unlike the real metal; the moments lower that metal by about 40 meV per Y atom), fcc Cu and α-Ga.", "Our list of phases has no other structure of this formula, so none was compared."], "values": {"formation_energy_eV_per_atom": -0.386, "energy_above_hull_meV_per_atom": 46, "cohesive_energy_eV_per_atom": 4.01, "band_gap_eV": 0.0, "states_at_fermi_level_per_eV_per_atom": 0.49, "unenhanced_sommerfeld_coefficient_mJ_per_K2_per_mol_of_atoms": 1.16, "density_g_per_cm3": 7.07, "volume_Å3_per_atom": 16.55, "magnetic_order": "none", "dimensions_of_bonding": 3, "is_polar": false, "nearest_neighbours_Å": {"Cu–Ga": 2.37, "Y–Cu": 3.05}, "neighbours": {"Y": "10 Cu at 3.05 to 3.24 Å and 6 Ga at 3.10 to 3.30 Å", "Cu1": "4 Ga at 2.42 Å, 4 Cu (2 at 2.88 and 2 at 3.01 Å) and 4 Y at 3.16 Å [distorted cuboctahedron]", "Cu2": "3 Ga (2 at 2.42 and 1 at 2.72 Å), 5 Cu (2 at 2.43, 2 at 2.88 and 1 at 3.01 Å) and 4 Y (2 at 3.22 and 2 at 3.24 Å) [distorted cuboctahedron]", "Cu3": "3 Ga (1 at 2.37 and 2 at 2.45 Å), 2 Cu at 2.43 Å and 4 Y (1 at 3.05, 1 at 3.08 and 2 at 3.12 Å)", "Ga1": "6 Cu (4 at 2.45 and 2 at 2.72 Å), 2 Ga at 2.88 Å and 4 Y at 3.30 Å [distorted cuboctahedron]", "Ga2": "5 Cu (1 at 2.37 and 4 at 2.42 Å) and 4 Y (1 at 3.10, 2 at 3.12 and 1 at 3.17 Å)"}, "lowest_mixture_of_other_formulas": [{"formula": "Y2Cu7Ga3", "space_group": "P2/m", "share_of_atoms": 0.8, "formation_energy_eV_per_atom": -0.37, "structure_is_by_analogy": true}, {"formula": "YGa2", "space_group": "P6/mmm", "share_of_atoms": 0.1, "formation_energy_eV_per_atom": -0.773, "structure_is_from": "the Materials Project"}, {"formula": "YCuGa", "space_group": "Pnma", "share_of_atoms": 0.1, "formation_energy_eV_per_atom": -0.58, "structure_is_from": "Alexandria"}], "energy_above_that_mixture_meV_per_atom": 46}, "structure": {"cell": {"a": 10.027, "b": 11.451, "c": 5.767}, "sites": [["Y", "8j", 0.2409, 0.1251, 0], ["Cu", "4a", 0, 0, 0.25], ["Cu", "8g", 0, 0.2625, 0.25], ["Cu", "8j", 0.1412, 0.3798, 0], ["Ga", "4b", 0.5, 0, 0.25], ["Ga", "8j", 0.1229, 0.8684, 0]], "relaxed_in": "r²SCAN", "before_relaxation": {"source": "a calculated one from the Alexandria database", "space_group": "Ibam", "cell": {"a": 10.429, "b": 11.377, "c": 5.737}, "sites": [["Y", "8j", 0.2389, 0.1257, 0], ["Cu", "4a", 0, 0, 0.25], ["Cu", "8g", 0, 0.2638, 0.25], ["Cu", "8j", 0.1455, 0.3808, 0], ["Ga", "4b", 0.5, 0, 0.25], ["Ga", "8j", 0.1248, 0.8683, 0]]}}, "notes_on_the_results": {"notes": ["DFT reaches this structure both by itself and after a learned potential has taken the relaxation's first steps. No distortion of lower symmetry was looked for, except any that an order of spins or orbitals brings, so the crystal may be unstable against one.", "The relaxed crystal is itself among the listed phases, one from Alexandria.", "No lower state came from starting with parallel or opposed spins."]}, "run_times": {"relaxation_and_ground_state": ["The learned potential PET-MAD, first guess at the structure, which DFT may not use (20 atoms): 21 s on 4 vCPUs (Intel Xeon).", "r²SCAN single point, 3 runs (20 atoms): from 20 s (96 k-points, light settings) to 32 s (32 k-points, spin-polarised) on 4 vCPUs (Intel Xeon), summing to 81 s.", "r²SCAN single point, 9 runs: from 9 s (20 atoms, 96 k-points, spin-polarised, light settings) to 53 s (40 atoms, 48 k-points, spin-polarised, light settings) on 16 vCPUs, summing to 3.0 min.", "r²SCAN relaxation, 3 runs (20 atoms): from 8 s (45 k-points, 4 steps) to 33 s (288 k-points, 5 steps) on 16 vCPUs (Intel Xeon), summing to 58 s.", "r²SCAN single point with band energies (20 atoms, 144 k-points, bands at 139 k-points): 15 s on 16 vCPUs (AMD EPYC).", "Together these used 75 vCPU-minutes."]}}